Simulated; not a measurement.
{"formula": "Ag2Mg2TeO6", "space_group": "C2/m", "property": "Bader charges", "method": {"name": "r²SCAN, with Bader's analysis of the density", "program": "our DFT code", "known_error": "In our tests on over 100 crystals, our DFT code's and VASP's mean charges of an element differed by 0.01 e in the median, and by about 0.3 e at most, in perchlorates, where our DFT code's match a calculation with all the electrons."}, "notes": ["A Bader charge is not an oxidation state: in a salt it's usually smaller, and in an alloy it also counts how the atoms share the space.", "Our own script averages the atoms' charges, and gives any maximum of the density on a bond between two like atoms of a non-metal or metalloid to those atoms.", "The values leave out spin–orbit coupling.", "The remaining notes are on the crystal's structure and ground state.", "r²SCAN puts Cu's and Ag's filled d levels too high, so such a compound's gap is typically 0.8 to 1.5 eV too narrow, and can close."], "structure": {"cell": {"a": 5.293, "b": 9.196, "c": 6.321, "beta": 99.27}, "sites": [["Ag", "4g", 0, 0.1628, 0], ["Mg", "4h", 0, 0.3368, 0.5], ["Te", "2c", 0, 0, 0.5], ["O", "4i", 0.3354, 0, 0.6591], ["O", "8j", 0.1211, 0.1581, 0.3338]], "relaxed_in": "r²SCAN", "starting_structure": "a calculated one from the Alexandria database"}, "values": {"mean_charges_e": {"Ag": 0.59, "Mg": 1.76, "Te": 3.37, "O": -1.35}, "mean_basin_volumes_Å3": {"Ag": 23.3, "Mg": 4.7, "Te": 8.5, "O": 14.5}}, "ground_state": {"method": "r²SCAN", "program": "our DFT code", "energy_above_hull_meV_per_atom": 17, "magnetic_order": "none"}, "run_times": {"this_property": ["Our DFT code, r²SCAN single point with Bader charges (11 atoms, 240 k-points): 19 s on 4 vCPUs (AMD EPYC)."]}}